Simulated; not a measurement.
{"formula": "Bi3CoO7", "space_group": "Ama2", "property": "Bader charges", "method": {"name": "r²SCAN+U (U = 2.3 eV on Co), with Bader's analysis of the density", "program": "our DFT code", "known_error": "In our tests on over 100 crystals, our DFT code's and VASP's mean charges of an element differed by 0.01 e in the median, and by about 0.3 e at most, in perchlorates, where our DFT code's match a calculation with all the electrons."}, "notes": ["Sites are numbered by element in the order of the structure's list, and are given only where an element's atoms differ by 0.05 e or more.", "A Bader charge is not an oxidation state: in a salt it's usually smaller, and in an alloy it also counts how the atoms share the space.", "Our own script averages the atoms' charges, and gives any maximum of the density on a bond between two like atoms of a non-metal or metalloid to those atoms.", "The values leave out spin–orbit coupling.", "The remaining notes are on the crystal's structure and ground state.", "In a compound of low-spin Fe, Co or Ni without moments, the gap in r²SCAN+U can be too wide as well as too narrow."], "caution": "The crystal's structure or ground state is in some doubt; see the notes after the results.", "values": {"mean_charges_e": {"Bi": 2.15, "Co": 1.55, "O": -1.14}, "charges_of_unlike_sites_e": {"Bi1": 1.94, "Bi2": 2.02, "Bi3": 2.49, "O1": -1.07, "O2": -1.21, "O3": -1.19, "O4": -1.12, "O5": -1.15}, "mean_basin_volumes_Å3": {"Bi": 16.2, "Co": 7.8, "O": 12.7}}, "structure": {"cell": {"a": 7.413, "b": 10.132, "c": 7.723}, "sites": [["Bi", "4a", 0, 0, 0], ["Bi", "4b", 0.25, 0.2004, 0.3363], ["Bi", "4b", 0.25, 0.2466, 0.7947], ["Co", "4a", 0, 0, 0.5805], ["O", "4b", 0.25, 0.067, 0.5838], ["O", "4b", 0.25, 0.1338, 0.0168], ["O", "4b", 0.25, 0.3429, 0.555], ["O", "8c", 0.028, 0.3734, 0.2616], ["O", "8c", 0.0433, 0.3724, 0.8919]], "relaxed_in": "r²SCAN+U (U = 2.3 eV on Co)", "starting_structure": "a calculated one from the Alexandria database"}, "ground_state": {"method": "r²SCAN+U", "program": "our DFT code", "energy_above_hull_meV_per_atom": 86, "magnetic_order": "none"}, "notes_on_the_results": {"notes": ["The remaining notes are on the crystal's structure and ground state.", "The crystal's relaxation moved far from the starting structure.", "The crystal's relaxation began in space group C222_1 with 22 atoms in the primitive cell, and didn't keep that symmetry."]}, "run_times": {"this_property": ["Our DFT code, r²SCAN+U single point with Bader charges (22 atoms, 144 k-points): 51 s on 16 vCPUs (AMD EPYC)."]}}